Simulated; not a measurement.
{"formula": "HoIn", "space_group": "Pm-3m", "property": "relaxed structure and formation energy", "method": {"name": "r²SCAN", "program": "our DFT code", "known_error": "On compounds of trivalent lanthanides with 4f in the core in our tests, it missed measured volumes by 1.5% and five formation enthalpies by 0.1 eV per atom on average. Its competing phases and elements may have used one too. Put on one zero, their energies agreed within 0.13 meV per atom in nine of ten, but about one magnetic run in fifty ended in another state."}, "notes": ["A learned potential took the relaxation's first steps, and DFT finished it. No distortion of lower symmetry was looked for, except any that an order of spins or orbitals brings, so the crystal may be unstable against one.", "The hull is built from a list of measured and predicted phases of these elements, in the same method. Most of those were relaxed by a learned potential and then loosely by DFT, which in a few left the potential's cell as it was.", "The states at the Fermi level are averaged over about 0.1 eV.", "A real form can lie above another if it is made at high pressure or temperature. DFT can also misrank two forms, as r²SCAN puts rutile above anatase, and hcp Co above bcc.", "Ho is calculated as trivalent, with its 4f electrons held in the core, so their moment and levels are left out. Its PAW file is pslibrary's, regenerated with an added f projector that was set by agreement with VASP."], "structure": {"cell": {"a": 3.72}, "sites": [["Ho", "1a", 0, 0, 0], ["In", "1b", 0.5, 0.5, 0.5]], "relaxed_in": "r²SCAN", "before_relaxation": {"source": "a measured one from the Crystallography Open Database", "space_group": "Pm-3m", "cell": {"a": 3.774}, "sites": [["Ho", "1a", 0, 0, 0], ["In", "1b", 0.5, 0.5, 0.5]]}}, "values": {"formation_energy_eV_per_atom": -0.574, "energy_above_hull_meV_per_atom": 12, "band_gap_eV": 0.0, "states_at_fermi_level_per_eV_per_atom": 0.46, "unenhanced_sommerfeld_coefficient_mJ_per_K2_per_mol_of_atoms": 1.09, "density_g_per_cm3": 9.02, "volume_Å3_per_atom": 25.75, "magnetic_order_without_4f_moments": "none", "dimensions_of_bonding": 3, "is_polar": false, "nearest_neighbours_Å": {"Ho–In": 3.22}, "neighbours": {"Ho": "8 In at 3.22 Å and 6 Ho at 3.72 Å", "In": "8 Ho at 3.22 Å and 6 In at 3.72 Å"}, "lowest_mixture_of_other_formulas": [{"formula": "Ho3In2", "space_group": "I4/mcm", "share_of_atoms": 0.556, "formation_energy_eV_per_atom": -0.551, "structure_is_by_analogy": true}, {"formula": "Ho3In5", "space_group": "Cmcm", "share_of_atoms": 0.444, "formation_energy_eV_per_atom": -0.586, "structure_is_from": "the Materials Project"}], "energy_above_that_mixture_meV_per_atom": -8}, "measured": ["Measured at an unlisted temperature: a = 3.774 Å (Moriarty et al., Acta Crystallographica 19, 285, 1965; COD 2310227). The relaxed volume is 4.2% smaller.", "Measured: volume 26.88 Å³/atom (diffraction)."], "notes_on_the_results": {"notes": ["The formation energy is relative to hcp Ho (with weak ferromagnetic 5d moments in r²SCAN; another order or stacking of that metal may lie slightly lower) and tetragonal In.", "The crystal lies 12 meV per atom above another structure of this formula, one built by analogy with a form of YIn, in space group P4/mmm. That structure has a formation energy of −0.586 eV per atom and 25.6 Å³ per atom, and is listed with 2 atoms in its primitive cell. On its own mesh of k-points, that structure's gap is zero in r²SCAN.", "The relaxed crystal is itself among the listed phases, one from the Materials Project, and the Materials Project or the COD lists a sample in its space group.", "Formation energies here have false steps from one lanthanide to the next. The energy above the hull mostly cancels these steps. These calculations overstate the lanthanides' contraction. In our r²SCAN tests against measured cells, insulators' volumes were typically 2% too large with Pr or Nd and 1 to 2% too small with Dy to Tm, against 0.5% too large with Y, La or Lu.", "No lower state came from starting with parallel or opposed spins.", "In r²SCAN the crystal came out without moments, but a metal with much Ho can have a lower state with weak 5d moments, as the element has. Its formation energy, and any height above the hull, would then be slightly too high."]}, "run_times": {"relaxation_and_ground_state": ["Our DFT code, r²SCAN single point, 9 runs: from 5 s (2 atoms, 11×11×11 k-mesh, light settings) to 11 s (4 atoms, 512 k-points, spin-polarised, light settings) on 4 vCPUs (AMD EPYC), summing to 65 s.", "Our DFT code, r²SCAN relaxation, 2 runs (2 atoms): 7 s (2,048 k-points, 3 steps) and 8 s (4,394 k-points, 5 steps) on 4 vCPUs (AMD EPYC).", "Our DFT code, r²SCAN single point with band energies (2 atoms, 864 k-points, bands at 146 k-points): 7 s on 4 vCPUs (AMD EPYC).", "Together these used 5.8 vCPU-minutes."]}}